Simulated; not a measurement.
{"material": "amorphous Al₆₁Ba₃₉ oxynitride with 17% N", "nominal_atomic_percent": {"Al": 27.69, "Ba": 17.71, "N": 9.28, "O": 45.32}, "how_its_cells_were_made": "The learned potential PET-MAD-S 1.6 cooled 6 melts of about 98 atoms (starting temperature 3600 to 4000 K) at 79 to 89 K/ps, with its pressure corrected to DFT's, to 45% of their starting temperature, and then to 300 K in a few ps. VASP, in r²SCAN+rVV10 without spin, then relaxed each glass's atoms and volume at 0 K. Springs kept the hot anions from pairing. So fast a quench leaves more disorder than a real glass has, and the composition may really crystallise or unmix.", "cell": "Number 4 of 6. One cell's values scatter about the glass's.", "atoms_in_the_cell": {"Al": 27, "Ba": 17, "N": 9, "O": 44}, "structure": {"method": "A learned potential's quench, last relaxed in r²SCAN+rVV10 by our DFT code.", "cubic_cell_side_angstrom": 11.463, "positions_angstrom": {"Al": [[7.6, 3.5, 6.66], [10.63, 9.74, 0.12], [0.84, 0.7, 4.84], [9.09, 4.55, 1.56], [3.81, 8.99, 7.51], [6.45, 5.25, 0.47], [7.78, 5.68, 8.9], [5.27, 9.94, 1.49], [3.66, 10.87, 3.96], [9.91, 0.57, 9.79], [7.47, 3.11, 9.95], [1.15, 7.68, 9.41], [7.73, 10.35, 1.04], [3.32, 0.55, 6.61], [9.02, 5.89, 4.6], [2.8, 5.49, 0.15], [8.37, 7.41, 0.23], [10.25, 6.93, 7.39], [6.16, 1.62, 5.73], [4.6, 6.95, 1.46], [0.72, 2.17, 7.55], [6.62, 10.71, 4.08], [6.73, 7.75, 2.83], [4.19, 8.46, 4.51], [9.44, 1.46, 0.61], [3.09, 6.13, 3.56], [9.44, 8.86, 9.38]], "Ba": [[3.46, 2.73, 9.76], [0.2, 6.71, 1.84], [11.12, 4.63, 9.97], [10.02, 10.2, 3.27], [6.04, 4.68, 3.86], [5.4, 7.77, 10.02], [9.58, 11.29, 6.74], [5.73, 1.7, 1.32], [1.59, 10.98, 9.21], [0.65, 4.68, 5.56], [6.35, 0.07, 9.02], [1.14, 8.51, 5.82], [4.18, 5.17, 7.0], [7.12, 8.24, 6.5], [9.41, 2.35, 3.85], [2.23, 10.02, 1.01], [1.09, 1.98, 1.21]], "N": [[11.23, 8.83, 10.04], [8.92, 9.15, 0.46], [6.77, 9.62, 2.55], [4.66, 5.52, 0.16], [6.74, 6.98, 1.14], [10.02, 3.03, 1.25], [4.86, 7.18, 3.35], [2.37, 1.5, 7.76], [10.68, 0.18, 11.41]], "O": [[6.26, 1.02, 4.06], [4.32, 8.61, 0.86], [2.8, 9.34, 3.83], [8.16, 7.51, 9.87], [0.09, 0.95, 3.29], [1.55, 6.64, 4.15], [4.24, 11.15, 2.31], [8.94, 10.65, 9.2], [0.04, 9.19, 1.59], [8.29, 0.51, 1.6], [10.98, 1.25, 8.57], [6.34, 6.19, 8.02], [3.98, 7.8, 6.15], [5.09, 10.02, 4.73], [2.71, 0.63, 4.82], [9.4, 5.73, 8.27], [8.33, 4.5, 5.44], [0.82, 3.87, 7.92], [0.09, 10.67, 5.35], [3.55, 4.77, 4.53], [7.73, 3.75, 8.35], [0.13, 2.01, 5.84], [7.27, 4.13, 1.62], [7.85, 1.77, 6.31], [9.71, 5.06, 3.21], [5.39, 9.36, 8.12], [2.92, 10.32, 6.88], [2.71, 8.39, 8.79], [9.51, 8.52, 7.62], [7.44, 4.84, 10.5], [5.98, 2.33, 10.33], [9.44, 6.03, 0.62], [7.72, 6.99, 4.09], [1.95, 4.0, 11.46], [8.71, 1.84, 10.36], [1.71, 6.59, 10.71], [2.83, 0.72, 11.08], [5.89, 3.39, 6.05], [10.22, 6.66, 5.63], [6.19, 10.7, 0.16], [5.06, 0.77, 6.73], [0.47, 6.9, 7.95], [7.98, 10.34, 5.07], [2.84, 6.27, 1.8]]}}, "density": {"method": "The volume that VASP's r²SCAN+rVV10 gave after the learned potential's quench.", "known_error": "It was 4% from the measured density (root mean square) in 45 oxide glasses and dense films.", "g_per_cm3": 4.29}, "thermal_conductivity": {"method": "Calculated by the harmonic theory of Allen and Feldman, in r²SCAN+rVV10 without spin, by our plane-wave PAW DFT code. That relaxed the cell's atoms again at its volume, to 0.003 eV/Å, and found its force constants by perturbation theory, at 500 eV and Γ. They were interpolated to 4×4×4 wavevectors, with the long-ranged forces of the Born charges. A mode's diffusivity sums its couplings to the others by the heat flux, and we gave that sum's delta function a Gaussian's standard deviation of 1.2 meV, which is four spacings of the lower half of the modes. The modes have Bose–Einstein statistics, and the structure is frozen at every temperature. Anharmonicity, the long free paths of sound waves, any electrons' heat and a film's interfaces are left out.", "known_error": "It usually reads low, and it failed its check on films. For about 55 bulk oxide glasses at room temperature, it gave a median 0.8 of the measured value, and 0.65 to 1.1 for eight in ten. About a quarter of those were measured as diffusivities, which we multiplied by our own heat capacities. For 19 oxide and nitride films the median was 0.8 too, but that range was 0.5 to 1.6, and it predicted the changes between one laboratory's films no better than assuming none. In–Zn and In–Ga–Zn oxides read 0.45 to 0.75, and no oxide of Hf or Zr could be checked. Other temperatures are nearly unchecked, and the cold values can be much lower still, as Si₃N₄'s was at 100 K.", "at_300_k_w_per_m_k": 0.683, "along_x_y_and_z_at_300_k_w_per_m_k": [0.637, 0.677, 0.735], "by_temperature_w_per_m_k": {"100 K": 0.33, "150 K": 0.467, "200 K": 0.565, "250 K": 0.634, "300 K": 0.683, "400 K": 0.744, "500 K": 0.779, "600 K": 0.799}}, "dielectric_response": {"method": "Perturbation theory in r²SCAN+rVV10 by our DFT code, on a shifted 2×2×2 mesh, with the ions' part from the harmonic modes at Γ. One soft mode can dominate that part in a cell.", "known_error": "These weren't themselves checked against measurements. In 356 oxide cells both constants were a median 2% above those of a method in VASP, whose static constant erred by about 25% against measured oxides. That one was 1.6 to 1.8 times too high for five of nine films with much La or Zr, and only 0.4 to 0.6 of the four highest measured constants, those of Nb₂O₅, SrTa₂O₆, LaLuO₃ and a bismuth borate.", "electronic_dielectric_constant": 3.32, "static_dielectric_constant": 13.5, "mean_born_charges_e": {"Al": 2.5, "Ba": 2.63, "N": -2.36, "O": -2.07}}, "run_times": ["r²SCAN+rVV10 relaxation, perturbation theory with a field and Allen–Feldman sums in our DFT code (97 atoms): 394 s on 16 vCPUs (AMD EPYC)."]}